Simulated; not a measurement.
{"formula": "MgMn2F6", "space_group": "P4_2/mnm", "property": "effective masses", "method": {"name": "r²SCAN+U without spin–orbit coupling or phonons, as the bare bands' conductivity masses, averaged over each edge's carriers at 300 K", "program": "The DFT code and BoltzTraP2 26.3.1"}, "notes": ["A carrier's mass is the harmonic mean over directions.", "The distance to the next band is the least at one k-point, among the states within 0.1 eV of the edge.", "The moments are held in their order, which a real crystal may have lost at 300 K. Another order, even of nearly the same energy, can halve or double a heavy mass.", "These masses can depend strongly on the U, and with the same U two codes differed by a quarter in one of our tests. Real carriers in such a crystal may hop as small polarons, which are left out.", "The remaining notes are on the crystal's structure and ground state.", "In our tests on five chlorides and bromides, the gap in r²SCAN with a U was up to 1.5 eV too narrow. We have tested no fluoride, whose gap may be several eV too narrow.", "r²SCAN+U can choose the wrong magnetic order, or give one to a crystal that really has none."], "caution": "Some of these results are doubtful; see the notes after them.", "structure": {"cell": {"a": 4.803, "c": 9.665}, "sites": [["Mg", "2a", 0, 0, 0], ["Mn", "4e", 0, 0, 0.3338], ["F", "4f", 0.2934, 0.2934, 0], ["F", "8j", 0.3091, 0.3091, 0.3423]], "relaxed_in": "r²SCAN+U (U = 1.7 eV on Mn)", "starting_structure": "a guess, made by putting other elements into another crystal's structure, and relaxing or resizing it with learned potentials"}, "values": {"electron_mass_mₑ": 0.55, "electron_masses_by_direction_mₑ": {"in the ab plane": 0.56, "along c": 0.54}, "electron_density_of_states_mass_mₑ": 0.55, "effective_density_of_conduction_states_at_300_K_per_cm3": 1e+19, "conduction_bottom_at": "Γ", "distance_to_the_next_conduction_band_of_its_spin_eV": 1.18, "hole_mass_mₑ": 4.1, "hole_masses_by_direction_mₑ": {"in the ab plane": 2.9, "along c": 30}, "hole_density_of_states_mass_mₑ": 13, "effective_density_of_valence_states_at_300_K_per_cm3": 1.2e+21, "valence_top_at": "X", "distance_to_the_next_valence_band_of_its_spin_eV": 0.0}, "ground_state": {"method": "r²SCAN+U", "program": "dft", "energy_above_hull_meV_per_atom": 6, "magnetic_order": "antiferromagnetic"}, "notes_on_the_results": {"on_the_method": {"known_error": "We have no test on magnets or on bands as narrow as its holes', whose masses depend strongly on the functional and the U, and whose real carriers often hop as small polarons."}}, "run_times": {"this_property": ["r²SCAN+U single point with band energies, 6 runs (18 atoms, 192 k-points, spin-polarised): from 12 s (bands at 1 k-point) to 35 s (bands at 320 k-points) on 16 vCPUs (AMD EPYC), summing to 2.7 min.", "BoltzTraP2, band interpolation and Boltzmann transport (18 atoms, 10 bands, 545 irreducible k-points): 5 s on 4 vCPUs (AMD EPYC).", "Together these used 43 vCPU-minutes."]}}